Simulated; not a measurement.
{"formula": "YRhAl4", "space_group": "Cmcm", "property": "electric field gradients and quadrupole couplings", "method": {"name": "r²SCAN", "program": "dft", "known_error": "In our tests on 74 crystals, 83 quadrupole couplings of various elements lay typically 10% from the measured ones, and within 25% four times in five, though small ones can be far off."}, "notes": ["The gradients are for atoms at rest. Vzz is the tensor's principal value of largest size. A coupling is the size of eQVzz/h, for the isotope's tabulated quadrupole moment Q (Stone, IAEA, INDC(NDS)-0833, 2021). A site's number counts its element's sites in the structure's order."], "caution": "Some of these results are doubtful; see the notes after them.", "structure": {"cell": {"a": 4.157, "b": 15.764, "c": 6.598}, "sites": [["Y", "4c", 0, 0.3818, 0.25], ["Rh", "4c", 0, 0.7233, 0.25], ["Al", "4a", 0, 0, 0], ["Al", "4c", 0, 0.5723, 0.25], ["Al", "8f", 0, 0.1861, 0.0517]], "relaxed_in": "r²SCAN", "starting_structure": "a calculated one from the Alexandria database"}, "values": {"sites": {"Y": {"Vzz_1e21_V_per_m2": 5.32, "asymmetry": 0.04}, "Rh": {"Vzz_1e21_V_per_m2": 4.51, "asymmetry": 0.44}, "Al1": {"Vzz_1e21_V_per_m2": 1.81, "asymmetry": 0.82, "Vzz_axis": "at 50° to its shortest bond (to Al)", "isotope": "27Al", "quadrupole_coupling_size_MHz": 6.41, "highest_NQR_line_MHz": 1.75}, "Al2": {"Vzz_1e21_V_per_m2": -4.15, "asymmetry": 0.08, "Vzz_axis": "along b (towards a neighbouring Rh)", "isotope": "27Al", "quadrupole_coupling_size_MHz": 14.7, "highest_NQR_line_MHz": 4.4}, "Al3": {"Vzz_1e21_V_per_m2": 2.35, "asymmetry": 0.5, "Vzz_axis": "along b", "isotope": "27Al", "quadrupole_coupling_size_MHz": 8.33, "highest_NQR_line_MHz": 2.39}}}, "ground_state": {"method": "r²SCAN", "program": "dft", "energy_above_hull_meV_per_atom": 82, "magnetic_order": "none"}, "notes_on_the_results": {"notes": ["By Löwdin's projections, Al1's p orbital along the axis of Vzz holds 0.64 electrons, and the two across it 0.77 each on average; Al2's p orbital along the axis of Vzz holds 0.84 electrons, and the two across it 0.65 each on average; Al3's p orbital along the axis of Vzz holds 0.67 electrons, and the two across it 0.76 each on average. These counts move charge from anions to cations, so they compare only between sites with like neighbours, and to about 0.03 electron. In our tests an imbalance of under 0.2 electron followed the gradient poorly.", "At Y and Rh, a coarser mesh of k-points may change the gradient by up to a quarter, or by 0.04 × 10²¹ V/m² where it is small.", "Where the asymmetry is near 1, Vzz's sign and axis say little."]}, "run_times": {"this_property": ["r²SCAN single point with electric field gradients (12 atoms, 900 k-points): 6 s on 16 vCPUs (AMD EPYC).", "r²SCAN single point with electric field gradients (12 atoms, 384 k-points): 27 s on 4 vCPUs (Intel Xeon).", "r²SCAN single point (12 atoms, 384 k-points): 34 s on 4 vCPUs (Intel Xeon).", "Together these used 5.7 vCPU-minutes."]}}